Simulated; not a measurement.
{"formula": "Sr2Mn3(HPO4)2(PO4)2", "space_group": "P2_1/c", "property": "surface energy and band edges", "of": {"face": "(1 0 0)", "termination": "O, with Sr at 0.23 Å beneath it as cut"}, "method": {"name": "r²SCAN+U (U = 1.7 eV on Mn) on a slab, with HSE06 for the band edges that are marked so", "program": "dft", "known_error": "Magnets with a gap are untested, and on ten faces of other crystals ionisation energies were on average 0.8 eV too low in r²SCAN and 0.4 eV off in HSE06, and up to 1.7 and 1.1 too low. No slab in those tests had a U."}, "notes": ["The slab was started in the crystal's magnetic order, and no other was tried at the face.", "The band edges are the crystal's own, and leave out the face's states in the gap.", "The moments are sizes, for each element's outermost atoms, however deep those lie. Each is within a sphere whose radius is about 0.4 of its atom's shortest bond, so a change in that bond at the face changes the value by that alone.", "The cut breaks 14.2 Sr–O (2.58 to 2.79 Å) and 4.7 P–O (1.58 Å) bonds per nm², for the two new faces together.", "With a U, the d or f electrons at a face may have several states, and no other was sought.", "The slab is bare and stoichiometric. A learned potential (PET-OMat) chose its cut and starting positions, from which r²SCAN+U relaxed it, with its middle held. A reconstruction may have been missed.", "The remaining notes are on the crystal's structure and ground state.", "In our tests on oxides of divalent Mn or Ni, the gap in r²SCAN with a U was mostly too narrow, by up to 1.8 eV.", "r²SCAN+U can choose the wrong magnetic order, or give one to a crystal that really has none."], "caution": "Some of these results are doubtful; see the notes after them.", "structure": {"cell": {"a": 7.86, "b": 8.758, "c": 9.655, "beta": 101.67}, "sites": [["Sr", "4e", 0.4265, 0.0231, 0.2662], ["Mn", "2a", 0, 0, 0], ["Mn", "4e", 0.106, 0.6437, 0.0952], ["H", "4e", 0.3954, 0.1575, 0.9285], ["P", "4e", 0.144, 0.2029, 0.7305], ["P", "4e", 0.3503, 0.7155, 0.438], ["O", "4e", 0.0601, 0.1799, 0.8601], ["O", "4e", 0.063, 0.0945, 0.6091], ["O", "4e", 0.1205, 0.1293, 0.1849], ["O", "4e", 0.2427, 0.6246, 0.5244], ["O", "4e", 0.299, 0.6965, 0.2783], ["O", "4e", 0.3419, 0.1715, 0.7746], ["O", "4e", 0.3513, 0.6167, 0.9855], ["O", "4e", 0.4563, 0.1547, 0.0331]], "relaxed_in": "r²SCAN+U (U = 1.7 eV on Mn)", "starting_structure": "a measured one from the Crystallography Open Database", "slab": {"atoms": 162, "thickness_A": 23.1, "surface_cell": {"a": 8.76, "b": 9.66, "gamma": 90.0}}}, "values": {"surface_energy_J_per_m2": 0.62, "ionisation_energy_eV": 5.51, "electron_affinity_eV": 1.31, "ionisation_energy_hse06_eV": 6.24, "electron_affinity_hse06_eV": 1.0, "gap_at_face_eV": 4.04, "empty_surface_states_below_conduction_bottom_eV": 0.16, "tensile_surface_stress_averaged_over_directions_N_per_m": 1.4, "outer_atoms_move_out_from_slab_middle_A": {"O": 0.17}, "moment_within_spheres_of_topmost_atoms_μB": {"Mn": 4.14}, "their_moment_within_spheres_in_the_crystal_μB": {"Mn": 4.24}}, "ground_state": {"method": "r²SCAN+U", "program": "dft", "energy_above_hull_meV_per_atom": 0, "magnetic_order": "antiferromagnetic"}, "notes_on_the_results": {"notes": ["Relaxing moves O atoms by up to 1.7 Å, so the values are of a face that has rearranged, and may no longer end as it was cut.", "The lowest of the face's empty states lies only 1.47 eV under the vacuum level, and so may reach well outside the face.", "The remaining notes are on the crystal's structure and ground state.", "In rougher runs, whose k-points may differ, another magnetic order lies only 2.7 meV per Mn above the one that is given, and has a gap in r²SCAN+U that is about 0.4 eV narrower."]}, "run_times": {"this_property": ["The learned potential PET-OMat, first guess at the structure, which DFT may not use (54 atoms): 17 s on 4 vCPUs (AMD EPYC).", "The learned potential PET-OMat, screening and relaxations of candidate slabs, 8 runs: from 9 s (at most 96 atoms) to 26 min (at most 200 atoms, 12 faces) on 16 vCPUs (AMD EPYC), summing to 47 min.", "r²SCAN+U relaxation in a fixed cell, 7 runs (spin-polarised, cell with vacuum): from 2.5 min (108 atoms, 6 k-points, 8 steps) to 14 min (162 atoms, 4 k-points, 14 steps) on 16 vCPUs, summing to 37 min.", "r²SCAN+U single point, 14 runs (spin-polarised): from 22 s (54 atoms, 24 k-points) to 5.5 min (162 atoms, 9 k-points, cell with vacuum) on 16 vCPUs, summing to 33 min.", "r²SCAN+U single point with band energies, 5 runs (spin-polarised): from 19 s (54 atoms, 12 k-points, bands at 1 k-point) to 20 min (162 atoms, 6 k-points, bands at 17 k-points, cell with vacuum) on 16 vCPUs (Intel Xeon), summing to 47 min.", "HSE06 single point with band energies (54 atoms, 12 k-points, bands at 1 k-point, spin-polarised): 96 s on 32 vCPUs (Intel Xeon).", "HSE06 single point, 2 runs (108 atoms, 4 k-points, spin-polarised, cell with vacuum): 11 to 16 min each on 16 vCPUs (Intel Xeon).", "Together these used 52 vCPU-hours.", "These runs were for 5 cuts of its faces together."]}}